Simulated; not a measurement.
{"formula": "CsFeScF6", "space_group": "C2", "property": "refractive index and optical absorption", "method": {"name": "r²SCAN+U by independent particles, moved to HSE06's gap, without excitons, local fields, phonons or spin–orbit coupling", "program": "dft", "known_error": "We have no test on magnets, and in our tests on 54 other crystals with direct gaps over 1.2 eV, it missed the refractive index measured below the gap by 3% on average."}, "notes": ["In a magnet one shift for all transitions is crude, and those within an ion's own shell, which colour many such crystals, are missing.", "The onsets share the error of HSE06's gap. In our tests on 44 magnetic insulators of 3d metals, HSE06 missed the measured gap, mostly an edge of absorption, by 0.7 eV on average, and was usually too wide.", "The remaining notes are on the crystal's structure and ground state.", "In our tests on five chlorides and bromides, the gap in r²SCAN with a U was up to 1.5 eV too narrow. We have tested no fluoride, whose gap may be several eV too narrow.", "r²SCAN+U can choose the wrong magnetic order, or give one to a crystal that really has none.", "With a U, an order of the d orbitals can distort a crystal far more than it really does."], "caution": "Some of these results are doubtful; see the notes after them.", "values": {"refractive_index_at_long_wavelengths": 1.45, "electronic_permittivity": 2.1, "refractive_index_at_589_nm": 1.46, "refractive_index_at_589_nm_by_polarisation": {"nearly perpendicular to the ab plane": 1.45, "along b": 1.46, "at 9° from a": 1.46}, "birefringence_at_long_wavelengths": 0.012, "birefringence_at_589_nm": 0.012, "abbe_number": 68, "onset_of_direct_absorption_at_1_per_μm_eV": 4.73, "onset_above_band_gap_eV": 0.64, "onset_of_direct_absorption_at_10_per_μm_eV": 8.4, "direct_absorption_at_589_nm_per_μm": 0, "efficiency_of_an_ideal_solar_cell_0.5_μm_thick_by_direct_absorption_percent": 0.0}, "structure": {"cell": {"a": 5.521, "b": 9.734, "c": 6.412, "beta": 90.16}, "sites": [["Cs", "2a", 0, 0, 0], ["Fe", "2b", 0, 0.3345, 0.5], ["Sc", "2b", 0, 0.6662, 0.5], ["F", "4c", 0.1056, 0.5024, 0.3252], ["F", "4c", 0.184, 0.7987, 0.3194], ["F", "4c", 0.1928, 0.19, 0.3298]], "relaxed_in": "r²SCAN+U (U = 2.5 eV on Fe)", "starting_structure": "a calculated one from the Alexandria database"}, "ground_state": {"method": "r²SCAN+U", "program": "dft", "energy_above_hull_meV_per_atom": 33, "magnetic_order": "ferromagnetic", "kind_of_order_is_decided_in_this_method": false}, "notes_on_the_results": {"notes": ["Every transition is moved up by 0.72 eV, which makes the least direct gap 4.17 eV, as in HSE06. The band gap in HSE06 is 4.09 eV, and without a phonon or the flip of a spin nothing is absorbed between the two.", "The transition across r²SCAN+U's least direct gap, at Γ, is forbidden or nearly so: its Kane energy 2|p|²/m is under 0.01 eV. No transition at that point up to 3.0 eV higher has a mean Kane energy of 1 eV.", "Direct absorption that is under 1 per μm, but can still matter in a thick piece, begins at the least direct gap of 4.17 eV.", "Some polarisation reaches 1 per μm at 4.57 eV, but from 4.81 to 6.45 eV none does, and only at 6.65 eV do they all. The first polarisation lies along b and the last nearly perpendicular to the ab plane, 90° apart. In between, the strongest absorption falls back to 0.01 per μm, at 5.30 eV.", "Up to 11 eV, the mean ε₂, smoothed by 0.1 eV, has peaks of 0.17 at 6.7 eV and 2.2 at 9.1 eV.", "A weaker band lies below the main absorption, and the onset at 1 per μm may be either's.", "The remaining notes are on the crystal's structure and ground state.", "The crystal's relaxation began in space group P312 with 9 atoms in the primitive cell, and didn't keep that symmetry.", "The magnetic order is undecided, since the lowest states are too close to rank with confidence."]}, "run_times": {"this_property": ["HSE06 single point with band energies (9 atoms, 36 k-points, bands at 6 k-points, spin-polarised): 28 s on 16 vCPUs (AMD EPYC).", "r²SCAN+U single point with independent-particle optics (9 atoms, 240 k-points, 120-point k-mesh for the optics, 86 bands, k·p interpolation between the k-points, spin-polarised): 79 s on 16 vCPUs (Intel Xeon).", "r²SCAN+U single point with independent-particle optics (9 atoms, 240 k-points, 1 k-point for the optics, 27 empty bands, spin-polarised): 91 s on 16 vCPUs (Intel Xeon).", "Together these used 53 vCPU-minutes."]}}